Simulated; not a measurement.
{"formula": "Cs2PbNiBr6", "space_group": "Fm-3m", "property": "effective masses", "method": {"name": "r²SCAN+U+rVV10 without spin–orbit coupling or phonons, as the bare bands' conductivity masses, averaged over each edge's carriers at 300 K", "program": "The DFT code and BoltzTraP2 26.3.1", "known_error": "We have no test on magnets, whose masses depend strongly on the functional and the U."}, "notes": ["The distance to the next band is the least at one k-point, among the states within 0.1 eV of the edge.", "The masses are averaged over magnetic domains.", "Spin–orbit coupling on its heavy atoms can change the masses markedly.", "The moments are held in their order, which a real crystal may have lost at 300 K. Another order, even of nearly the same energy, can halve or double a heavy mass.", "These masses can depend strongly on the U, and with the same U two codes differed by a quarter in one of our tests. Real carriers in such a crystal may hop as small polarons, which are left out.", "The remaining notes are on the crystal's structure and ground state.", "In our tests on five chlorides and bromides, the gap in r²SCAN with a U was up to 1.5 eV too narrow.", "With spin–orbit coupling a gap in r²SCAN+U+rVV10 is usually too narrow, so it needn't be nearer the real one than the gap without.", "r²SCAN+U+rVV10 can choose the wrong magnetic order, or give one to a crystal that really has none."], "structure": {"cell": {"a": 11.022}, "sites": [["Cs", "8c", 0.25, 0.25, 0.25], ["Pb", "4a", 0, 0, 0], ["Ni", "4b", 0.5, 0.5, 0.5], ["Br", "24e", 0.2674, 0, 0]], "relaxed_in": "r²SCAN+U+rVV10 (U = 2.4 eV on Ni)", "starting_structure": "a calculated one from the Alexandria database"}, "values": {"electron_mass_mₑ": 2.1, "electron_density_of_states_mass_mₑ": 5.7, "effective_density_of_conduction_states_at_300_K_per_cm3": 3.4e+20, "distance_to_the_next_conduction_band_of_its_spin_eV": 0.0, "hole_mass_mₑ": 0.84, "hole_density_of_states_mass_mₑ": 1.7, "effective_density_of_valence_states_at_300_K_per_cm3": 5.5e+19, "distance_to_the_next_valence_band_of_its_spin_eV": 0.33}, "ground_state": {"method": "r²SCAN+U+rVV10", "program": "dft", "energy_above_hull_meV_per_atom": 34, "magnetic_order": "antiferromagnetic"}, "notes_on_the_results": {"notes": ["The magnetic cell is twice as large as the crystal's primitive cell. That folds the bands, so the next band can be the same one, brought from another wavevector."]}, "run_times": {"this_property": ["r²SCAN+U+rVV10 single point with band energies, 7 runs (20 atoms, 64 k-points, spin-polarised): from 11 s (bands at 16 k-points) to 3.5 min (bands at 320 k-points) on 16 vCPUs, summing to 8.7 min.", "BoltzTraP2, band interpolation and Boltzmann transport (20 atoms, 10 bands, 398 irreducible k-points): 9 s on 4 vCPUs (AMD EPYC).", "Together these used 2.3 vCPU-hours."]}}